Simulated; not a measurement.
{"material": "amorphous Ta₅₄Nb₄₆ oxide", "nominal_atomic_percent": {"Nb": 13.14, "O": 71.43, "Ta": 15.43}, "how_its_cells_were_made": "The learned potential PET-MAD-S 1.6 cooled 6 melts of about 98 atoms (starting temperature 3800 to 4400 K) at 83 to 97 K/ps, with its pressure corrected to DFT's, to 45% of their starting temperature, and then to 300 K in a few ps. VASP, in r²SCAN+rVV10 without spin, then relaxed each glass's atoms and volume at 0 K. Springs kept the hot anions from pairing. So fast a quench leaves more disorder than a real glass has, and the composition may really crystallise or unmix.", "cell": "Number 2 of 6. One cell's values scatter about the glass's.", "atoms_in_the_cell": {"Nb": 13, "O": 70, "Ta": 15}, "structure": {"method": "A learned potential's quench, last relaxed in r²SCAN+rVV10 by our DFT code.", "cubic_cell_side_angstrom": 11.484, "positions_angstrom": {"Nb": [[1.95, 9.06, 10.78], [11.35, 2.57, 0.27], [1.46, 2.4, 5.94], [3.76, 9.23, 3.1], [8.6, 4.12, 0.04], [10.98, 7.29, 4.86], [4.26, 1.43, 10.14], [0.23, 10.64, 4.71], [0.74, 7.42, 1.92], [6.4, 9.33, 1.61], [9.51, 10.33, 6.88], [5.38, 8.6, 9.55], [5.33, 4.03, 0.59]], "O": [[0.56, 1.96, 7.53], [5.51, 4.38, 2.41], [10.29, 9.28, 5.41], [6.46, 4.94, 10.9], [10.32, 7.44, 1.22], [10.54, 11.15, 8.36], [7.83, 8.23, 2.23], [6.1, 1.59, 7.16], [6.43, 4.33, 7.71], [4.62, 10.77, 6.28], [2.64, 10.63, 0.27], [2.5, 7.93, 2.4], [0.14, 8.53, 3.53], [2.51, 7.48, 6.78], [5.92, 6.89, 9.22], [2.5, 3.96, 4.98], [11.37, 11.3, 3.02], [8.42, 6.38, 8.03], [9.16, 7.01, 4.36], [5.12, 3.19, 5.08], [7.55, 11.1, 1.56], [2.68, 3.75, 2.63], [7.02, 2.86, 0.72], [11.45, 3.32, 2.16], [11.22, 1.43, 10.17], [0.74, 10.54, 10.05], [2.33, 10.54, 2.96], [5.08, 8.09, 2.14], [9.32, 2.26, 0.48], [4.78, 0.07, 8.93], [10.93, 5.97, 3.14], [5.15, 10.48, 2.58], [2.19, 5.8, 9.43], [11.02, 6.5, 9.31], [3.2, 2.38, 6.86], [0.17, 3.36, 4.83], [1.43, 5.15, 7.08], [4.05, 5.89, 4.34], [6.24, 9.15, 11.26], [4.28, 2.55, 0.3], [1.51, 8.43, 8.96], [11.22, 7.13, 6.7], [0.73, 9.22, 0.94], [4.71, 2.83, 9.09], [2.17, 10.94, 7.7], [10.62, 0.16, 5.82], [8.44, 6.46, 10.56], [1.48, 9.58, 5.65], [10.42, 4.38, 11.44], [8.51, 0.25, 10.31], [8.32, 5.27, 1.67], [3.73, 8.51, 10.61], [4.12, 4.97, 6.93], [9.77, 9.06, 10.4], [7.78, 10.96, 6.63], [8.35, 3.92, 9.67], [9.23, 8.83, 7.91], [1.34, 5.59, 1.63], [2.41, 1.28, 9.77], [1.39, 7.23, 11.42], [6.57, 9.73, 8.61], [3.88, 8.85, 4.9], [10.71, 11.24, 0.64], [4.14, 8.85, 8.08], [1.25, 1.42, 1.03], [1.24, 6.16, 4.57], [1.32, 3.66, 11.07], [1.54, 0.84, 5.05], [5.92, 0.74, 11.09], [3.87, 5.26, 0.18]], "Ta": [[4.93, 3.18, 7.03], [2.08, 5.36, 11.25], [0.91, 4.36, 3.35], [10.21, 10.88, 10.4], [4.18, 4.16, 3.76], [1.07, 6.75, 8.16], [5.98, 11.23, 7.44], [7.2, 5.37, 9.01], [1.13, 11.1, 1.49], [9.08, 6.79, 2.4], [1.03, 0.55, 8.73], [9.43, 7.44, 9.35], [2.78, 5.8, 5.91], [7.59, 0.97, 0.32], [3.13, 9.53, 6.65]]}}, "density": {"method": "The volume that VASP's r²SCAN+rVV10 gave after the learned potential's quench.", "known_error": "It was 4% from the measured density (root mean square) in 45 oxide glasses and dense films.", "g_per_cm3": 5.53}, "thermal_conductivity": {"method": "Calculated by the harmonic theory of Allen and Feldman, in r²SCAN+rVV10 without spin, by our plane-wave PAW DFT code. That relaxed the cell's atoms again at its volume, to 0.003 eV/Å, and found its force constants by perturbation theory, at 500 eV and Γ. They were interpolated to 4×4×4 wavevectors, with the long-ranged forces of the Born charges. A mode's diffusivity sums its couplings to the others by the heat flux, and we gave that sum's delta function a Gaussian's standard deviation of 1.2 meV, which is four spacings of the lower half of the modes. The modes have Bose–Einstein statistics, and the structure is frozen at every temperature. Anharmonicity, the long free paths of sound waves, any electrons' heat and a film's interfaces are left out.", "known_error": "It usually reads low, and it failed its check on films. For about 55 bulk oxide glasses at room temperature, it gave a median 0.8 of the measured value, and 0.65 to 1.1 for eight in ten. About a quarter of those were measured as diffusivities, which we multiplied by our own heat capacities. For 19 oxide and nitride films the median was 0.8 too, but that range was 0.5 to 1.6, and it predicted the changes between one laboratory's films no better than assuming none. In–Zn and In–Ga–Zn oxides read 0.45 to 0.75, and no oxide of Hf or Zr could be checked. Other temperatures are nearly unchecked, and the cold values can be much lower still, as Si₃N₄'s was at 100 K.", "at_300_k_w_per_m_k": 0.638, "along_x_y_and_z_at_300_k_w_per_m_k": [0.638, 0.601, 0.675], "by_temperature_w_per_m_k": {"100 K": 0.335, "150 K": 0.451, "200 K": 0.533, "250 K": 0.594, "300 K": 0.638, "400 K": 0.696, "500 K": 0.73, "600 K": 0.751}}, "dielectric_response": {"method": "Perturbation theory in r²SCAN+rVV10 by our DFT code, on a shifted 2×2×2 mesh, with the ions' part from the harmonic modes at Γ. One soft mode can dominate that part in a cell.", "known_error": "These weren't themselves checked against measurements. In 356 oxide cells both constants were a median 2% above those of a method in VASP, whose static constant erred by about 25% against measured oxides. That one was 1.6 to 1.8 times too high for five of nine films with much La or Zr, and only 0.4 to 0.6 of the four highest measured constants, those of Nb₂O₅, SrTa₂O₆, LaLuO₃ and a bismuth borate.", "electronic_dielectric_constant": 4.11, "static_dielectric_constant": 20.7, "mean_born_charges_e": {"Nb": 6.03, "O": -2.46, "Ta": 6.23}}, "run_times": ["r²SCAN+rVV10 relaxation, perturbation theory with a field and Allen–Feldman sums in our DFT code (98 atoms): 542 s on 16 vCPUs (AMD EPYC)."]}